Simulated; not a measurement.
{"formula": "Fe2VBr8", "space_group": "C2/m", "property": "magnetic ground state among collinear orders", "method": {"name": "r²SCAN+U+rVV10 (U = 2.5 eV on Fe and 1 eV on V)", "program": "dft", "known_error": "On oxides and halides with a U in our tests, it told rightly whether a magnet has a net moment or is an antiferromagnet in 158 of 184, missed measured ordered moments by 0.3 μB on average, and gave an order to 10 of 11 that really have none. Its competing phases and elements may have used any of our builds. Put on one zero, their energies agreed within 0.13 meV per atom in nine of ten, but about one magnetic run in fifty ended in another state."}, "notes": ["The moments are spins alone, and a site's is that within a sphere whose radius is about 0.4 of its atom's shortest bond.", "A label such as Br1 counts that element's sites, in the structure's order.", "In our tests on five chlorides and bromides, the gap in r²SCAN with a U was up to 1.5 eV too narrow."], "caution": "Some of these results are doubtful; see the notes after them.", "values": {"magnetic_order": "antiferromagnetic", "kind_of_order_is_decided_in_this_method": true, "net_moment_μB_per_formula_unit": 0.0, "site_moments_μB": {"Fe": [3.81, -3.81], "V": [2.4, -2.4], "Br1": [0.12, -0.12], "Br2": [0.16, -0.16], "Br3": [0.12, -0.12]}, "list_of_orders": [{"order": "the ground state's order (spins opposed in all of the Fe–V pairs at 3.43 Å, all at 4.44 Å and all of the Fe–Fe pairs at 4.72 Å)", "energy_meV_per_magnetic_atom": -95}, {"order": "spins opposed in all of the Fe–V pairs at 3.43 Å, all at 4.44 Å and half of the Fe–Fe pairs at 4.72 Å", "energy_meV_per_magnetic_atom": -91}, {"order": "Fe opposed to V (spins opposed in all of the Fe–V pairs at 3.43 Å, all at 4.44 Å and none of the Fe–Fe pairs at 4.72 Å)", "energy_meV_per_magnetic_atom": -86}, {"order": "parallel spins", "energy_meV_per_magnetic_atom": 0}]}, "structure": {"cell": {"a": 13.254, "b": 7.861, "c": 6.216, "beta": 91.97}, "sites": [["Fe", "4i", 0.1686, 0, 0.6236], ["V", "2a", 0, 0, 0], ["Br", "4i", 0.1678, 0, 0.2396], ["Br", "4i", 0.3363, 0, 0.7306], ["Br", "8j", 0.0794, 0.2367, 0.7635]], "relaxed_in": "r²SCAN+U+rVV10 (U = 2.5 eV on Fe and 1 eV on V)", "starting_structure": "a calculated one from the Alexandria database"}, "ground_state": {"method": "r²SCAN+U+rVV10", "program": "dft", "energy_above_hull_meV_per_atom": 73}, "notes_on_the_results": {"notes": ["By their coarse meshes of k-points, the list's energies can be several meV off.", "The crystal's relaxation moved far from the starting structure.", "Spins are opposed in all of the Fe–V pairs at 3.29 Å and in all at 4.41 Å. The spins form alternating (1 0 −1) layers, 2.9 Å apart.", "This is the lowest state found from 20 collinear starts. The list's distances and energies, per Fe or V atom, are from rougher runs with fewer k-points, on the structure relaxed from parallel spins. With the two compared states relaxed and with the full k-points, this state lies 114 meV per Fe or V atom below parallel spins. The list leaves out further states, from −73 up.", "A run that starts from free atoms' orbitals, with high parallel spins, ends instead in another insulating state. That lies 4 meV per atom above the lowest state that a search of the orbitals finds, with both on a starting guess that a learned potential had relaxed and DFT hadn't."]}}